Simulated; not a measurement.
{"formula": "Eu4MgTi3O12", "space_group": "P-1", "property": "magnetic ground state among collinear orders", "method": {"name": "r²SCAN", "program": "dft", "known_error": "On compounds whose moments are Eu's in our tests, it told rightly whether a magnet has a net moment or is an antiferromagnet in 40 of 65, gave a net moment to 25 of the 51 antiferromagnets, and gave moments to all 6 that have no magnetic order. Its competing phases and elements may have used any of our builds. Put on one zero, their energies agreed within 0.13 meV per atom in nine of ten, but about one magnetic run in fifty ended in another state."}, "notes": ["The moments are spins alone, and a site's is that within a sphere whose radius is about 0.4 of its atom's shortest bond.", "A label such as Eu1 counts that element's sites, in the structure's order.", "The polarisation is averaged over about 0.1 eV.", "r²SCAN can make the volume of a compound of divalent Eu 5% too small. It also binds trivalent Eu too weakly, by about 0.6 eV for each Eu atom beyond its usual error, in our test against measurement.", "r²SCAN can choose the wrong magnetic order in a metal."], "caution": "Some of these results are doubtful; see the notes after them.", "structure": {"cell": {"a": 5.469, "b": 5.529, "c": 7.772, "alpha": 89.98, "beta": 89.94, "gamma": 89.91}, "sites": [["Eu", "2i", 0.0083, 0.5402, 0.7593], ["Eu", "2i", 0.4954, 0.0342, 0.7586], ["Mg", "1a", 0, 0, 0], ["Ti", "1b", 0, 0, 0.5], ["Ti", "1e", 0.5, 0.5, 0], ["Ti", "1h", 0.5, 0.5, 0.5], ["O", "2i", 0.0719, 0.0167, 0.2604], ["O", "2i", 0.2177, 0.2981, 0.9643], ["O", "2i", 0.2157, 0.2886, 0.5394], ["O", "2i", 0.2883, 0.7847, 0.5386], ["O", "2i", 0.2984, 0.783, 0.9638], ["O", "2i", 0.428, 0.5151, 0.2541]], "relaxed_in": "r²SCAN", "starting_structure": "a guess, made by putting other elements into another crystal's structure, and relaxing or resizing it with learned potentials"}, "values": {"magnetic_order": "ferromagnetic", "kind_of_order_is_decided_in_this_method": false, "net_moment_μB_per_formula_unit": 26.0, "magnetisation_T": 1.29, "site_moments_μB": {"Eu1": 6.33, "Eu2": 6.33}, "spin_polarisation_at_fermi_level_percent": 100, "whole_band_gap_of_the_insulating_spin_eV": 2.62, "list_of_orders": [{"order": "parallel spins", "energy_meV_per_magnetic_atom": 0}, {"order": "spins opposed in all of the Eu1–Eu1 pairs at 3.77 Å, all of the Eu1–Eu2 pairs at 3.82 Å, all at 3.86 Å, none at 5.20 Å, none at 5.39 Å and none at 5.41 Å", "energy_meV_per_magnetic_atom": 3.7}, {"order": "spins opposed in none of the Eu1–Eu1 pairs at 3.77 Å, all of the Eu1–Eu2 pairs at 3.82 Å, all at 3.86 Å, all at 5.20 Å, all at 5.39 Å and all at 5.41 Å", "energy_meV_per_magnetic_atom": 4.8}]}, "ground_state": {"method": "r²SCAN", "program": "dft", "energy_above_hull_meV_per_atom": 0}, "notes_on_the_results": {"notes": ["By their coarse meshes of k-points, the list's energies can be several meV off.", "Its Eu has a moment of about 6 μB, which marks it as trivalent, or nearly so. The real trivalent ion has no moment in its ground state, since its orbital moment, which is left out here, cancels its spin. r²SCAN also puts its one empty majority-spin 4f level at or just above the Fermi level, which closes any real gap or makes it far too narrow.", "The magnetic order is undecided, since the lowest states are too close to rank with confidence. One of them has opposed spins and no net moment, and the values are for another. The pairs that O bridges at over 140° are Eu–O–Eu at 5.20 to 5.53 Å (161 to 167°).", "This is the lowest state found from 15 collinear starts. The list's distances and energies, per Eu, are from rougher runs with fewer k-points, on the structure relaxed from parallel spins. With the full k-points, and relaxed only where that promised a gain, the best other state lies 3.7 meV per Eu higher. The list leaves out further states, from +5.4 up.", "It is a half-metal, with its gap in the minority spin. r²SCAN puts europium's filled 4f states too high, which often closes a gap, and then makes its magnetic order and spin polarisation unreliable. In that functional the crystal's electrons nearly fill whole bands, so the real one may well be a semiconductor."]}}